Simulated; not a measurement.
{"material": "amorphous SiO₂/largely crystalline HfO₂ with an oxide layer of P", "family": "dipole layers between amorphous silica and largely crystalline hafnia", "design": {"dopant": "P", "codopant": null, "share": 50}, "added_cations_1e14_per_cm2": {"P": 7.26}, "method": "Learned potentials made this structure. NEP89 quenched the two films, and PET-MAD relaxed them, and then, with every mass set to 25 u, melted the middle of the stack at 5000 K, held it at 3200 K for 4.5 ps, cooled it to 1400 K in 9 ps and then to 100 K, and relaxed it. r²SCAN at 500 eV (PAW, Γ point, dipole correction) then relaxed it for up to 12 steps, towards 0.12 eV/Å. Atoms tagged 0 stayed where the potentials put them, and those tagged 2 moved as one body. The undoped stacks' and crystalline oxides' values were calculated beforehand in the DFT code, with the same PAW files. A threshold shift is the vacuum step of a blank, which is the same stack with a layer of HfO₂, less this stack's. In trials with P alone, no chain of bonds joined the silica to the hafnia in 3 of 16 cells. The shift of such a cell is that of two separate faces with the oxide between them, and not of a bonded gate stack.", "check_against_measurements": "This method missed its check: for six elements, differences between mean shifts were 0.32 V off, where 0.25 was allowed and predicting no change gives 0.44. That supports a large change's direction, and not its size. The other quantities are unchecked. No measured shift was compared for P.", "limits": "There is no silicon channel, gate metal or fixed charge, and the layer was put at the interface by hand. The potentials have no explicit long-range electrostatics. PET-MAD's energies favour large dipoles more than r²SCAN's do, so it probably exaggerates differences between layers. The slab's free faces can set its gap. The melt's height is fixed by an assumed volume for each oxide, which the added thickness mostly repeats.", "note": "This is one small glass. Its step scatters from glass to glass by 0.6 to 1.2 V, depending on the layer, so only the mean of many is a prediction. A state's shares are as the DFT code divides it among the atoms, and another division would give other shares.", "zero_of_the_shifts": "The blank only adds HfO₂ to HfO₂, which should shift nothing, yet its vacuum step lies 0.26 ± 0.05 V from that of the stack with no layer, for an unknown cause. So the zero of these shifts is unsure by about that much, and those from the blank were mostly more negative than the measured ones.", "threshold_shift_of_all_cells_V": {"mean": -0.386, "standard_error": 0.126, "cells": 123, "mean_from_the_stack_with_no_layer": -0.117}, "r2SCAN": {"vacuum_step_hafnia_less_silica_eV": -0.62, "slab_gap_eV": 4.417, "highest_filled_state_shares": {"O": 0.95, "Si": 0.0, "Hf": 0.05, "P": 0.0}, "lowest_empty_state_shares": {"O": 0.39, "Si": 0.0, "Hf": 0.6, "P": 0.0}, "threshold_shift_V": -0.874, "largest_force_left_eV_per_angstrom": 0.102, "dopants": {"P": {"effective_coordination_number": 3.92, "oxygen_bond_angstrom": 1.536, "share_of_its_oxygens_on_Si": 0.07, "share_of_its_oxygens_on_Hf": 0.83}}, "Si_O_Si_bridges": 47, "oxygens_on_one_Si": 2, "O_O_bonds": 0}, "HSE06_on_that_structure": {"vacuum_step_hafnia_less_silica_eV": -0.674, "slab_gap_eV": 5.508}, "structure_from_the_learned_potentials": {"cell_angstrom": [10.5, 10.5, 30.0], "elements": "O Si Si O O Si Si O O Si O O Si O O O O O Si O O O O O O O O O Si O O Si O O O Si Si O O O Si O O O Si O O Si O O Si Si Si O Si O O O O Si O O Si Si Si O Si Si O O O O Hf Hf O Hf Hf O O O Hf Hf O O O O O O O O O O Hf O O O Hf Hf Hf O O O O O O Hf O Hf O O O O O O O O O Hf Hf Hf O O O Hf O O O Hf O O Hf Hf Hf O O Hf O O Hf O O Hf O Hf O O P O P O O O P O O O O O P O O P O O P O P P O O O O", "tags": "1000101111101001001100001010101011101111000010000101110001101010001001101211121122121222121222211212211122211212112222212111111212112122221111221111111111111111111111111111", "positions_angstrom": [[10.407, 0.151, 9.713], [2.773, 7.508, 5.9], [5.548, 6.995, 6.704], [3.584, 1.217, 7.645], [2.741, 1.33, 10.02], [3.217, 6.475, 8.41], [10.293, 5.11, 10.44], [2.916, 2.88, 12.098], [4.679, 10.12, 9.822], [4.775, 9.698, 11.416], [8.309, 2.398, 9.252], [2.497, 7.604, 7.499], [2.678, 1.332, 11.639], [8.548, 8.969, 5.742], [0.393, 4.509, 6.478], [10.147, 9.156, 11.859], [6.854, 7.806, 7.216], [10.115, 5.268, 8.842], [4.094, 1.034, 9.177], [4.363, 8.14, 11.629], [9.142, 8.653, 8.312], [6.147, 5.694, 5.942], [2.276, 0.732, 5.512], [8.913, 0.657, 7.279], [1.247, 4.448, 10.779], [10.33, 0.14, 5.135], [1.209, 0.802, 12.041], [8.212, 4.478, 7.186], [10.388, 0.179, 11.347], [4.796, 1.503, 5.362], [9.033, 4.296, 11.068], [2.027, 4.667, 6.432], [2.965, 6.774, 9.937], [9.14, 1.121, 11.699], [5.235, 2.13, 9.577], [0.05, 9.358, 8.733], [5.28, 3.741, 9.364], [3.824, 0.293, 12.179], [6.297, 9.711, 12.12], [1.827, 7.755, 12.055], [6.69, 4.342, 6.643], [7.545, 0.778, 5.019], [4.416, 7.71, 5.748], [2.776, 3.269, 6.022], [7.978, 1.554, 10.679], [5.593, 3.934, 7.785], [2.401, 5.958, 5.464], [9.656, 5.201, 7.294], [9.346, 6.672, 6.683], [7.128, 2.578, 11.62], [8.824, 0.057, 5.747], [2.813, 4.266, 11.24], [0.464, 7.919, 11.214], [0.816, 8.287, 9.667], [1.202, 10.078, 5.84], [2.55, 5.073, 7.92], [4.798, 6.534, 8.064], [10.148, 6.536, 11.2], [3.854, 4.209, 9.979], [6.364, 1.635, 5.776], [6.456, 4.559, 10.131], [6.475, 1.238, 7.358], [7.45, 4.146, 11.332], [3.366, 1.736, 6.129], [7.773, 1.135, 8.341], [0.888, 9.844, 7.43], [3.172, 7.064, 11.505], [8.456, 7.984, 7.008], [6.737, 3.186, 5.531], [3.312, 5.559, 12.129], [7.433, 0.295, 9.737], [1.851, 8.677, 5.246], [4.352, 3.345, 20.758], [4.506, 2.186, 24.556], [8.172, 8.748, 19.398], [8.951, 0.43, 19.689], [8.024, 8.702, 17.448], [2.755, 1.038, 24.98], [9.14, 7.148, 17.138], [4.391, 9.55, 19.083], [2.753, 10.104, 23.452], [6.258, 10.102, 23.45], [4.156, 4.302, 18.908], [4.506, 3.439, 22.974], [4.183, 6.774, 18.939], [6.258, 8.73, 24.92], [9.756, 8.728, 24.932], [8.017, 8.691, 22.969], [2.51, 7.628, 20.756], [2.754, 6.29, 24.981], [6.285, 9.59, 21.338], [4.506, 0.715, 23.165], [9.753, 4.849, 23.456], [8.005, 5.967, 23.161], [6.257, 1.037, 24.979], [2.828, 9.991, 21.39], [7.544, 3.988, 19.453], [4.505, 7.437, 24.552], [2.122, 6.966, 18.923], [0.998, 8.691, 22.969], [8.008, 3.441, 22.972], [8.414, 5.884, 19.9], [6.324, 8.111, 16.767], [2.758, 2.111, 20.836], [1.005, 0.718, 23.163], [2.752, 4.85, 23.459], [4.504, 5.964, 23.166], [1.279, 3.274, 20.853], [6.259, 4.1, 20.961], [6.257, 3.479, 24.927], [9.297, 10.275, 17.637], [8.008, 0.718, 23.16], [2.74, 0.526, 17.827], [0.866, 3.451, 18.872], [1.005, 3.44, 22.976], [2.752, 8.73, 24.92], [6.256, 6.289, 24.979], [8.008, 2.185, 24.554], [6.256, 4.851, 23.456], [4.77, 7.507, 15.709], [4.507, 8.689, 22.969], [5.2, 1.702, 19.803], [5.886, 7.093, 21.004], [7.594, 7.978, 21.099], [1.852, 6.933, 16.942], [0.494, 0.51, 19.544], [8.648, 2.356, 19.963], [8.007, 7.437, 24.552], [9.877, 7.354, 21.157], [9.751, 3.477, 24.93], [0.796, 10.495, 17.564], [1.102, 9.274, 20.819], [1.002, 7.438, 24.553], [2.682, 4.622, 21.243], [9.752, 6.285, 24.981], [9.756, 10.099, 23.454], [9.756, 1.034, 24.981], [1.003, 5.966, 23.165], [4.483, 8.526, 20.866], [6.351, 5.437, 18.433], [7.056, 0.369, 18.735], [9.724, 5.713, 16.046], [2.756, 3.48, 24.932], [1.005, 2.184, 24.558], [3.922, 9.18, 16.667], [7.299, 7.517, 13.034], [4.007, 10.201, 17.765], [5.098, 0.818, 17.406], [7.11, 6.114, 13.733], [9.208, 4.064, 17.626], [6.598, 2.76, 18.047], [7.012, 5.079, 12.595], [1.569, 7.714, 15.633], [4.484, 5.718, 16.774], [8.331, 5.718, 14.574], [5.845, 6.114, 14.527], [2.849, 7.648, 14.818], [0.416, 5.983, 19.313], [0.139, 3.395, 17.517], [9.659, 9.986, 21.359], [10.092, 4.763, 21.277], [6.707, 9.012, 13.5], [5.38, 8.721, 14.177], [1.088, 9.134, 15.994], [6.016, 1.451, 18.546], [0.429, 6.908, 14.957], [4.849, 5.522, 18.247], [9.858, 6.027, 20.412], [1.231, 8.742, 18.811], [7.752, 9.677, 14.285], [0.737, 4.35, 16.452], [0.215, 1.952, 17.025]]}, "structure_after_r2SCAN": {"cell_angstrom": [10.5, 10.5, 30.0], "elements": "O Si Si O O Si Si O O Si O O Si O O O O O Si O O O O O O O O O Si O O Si O O O Si Si O O O Si O O O Si O O Si O O Si Si Si O Si O O O O Si O O Si Si Si O Si Si O O O O Hf Hf O Hf Hf O O O Hf Hf O O O O O O O O O O Hf O O O Hf Hf Hf O O O O O O Hf O Hf O O O O O O O O O Hf Hf Hf O O O Hf O O O Hf O O Hf Hf Hf O O Hf O O Hf O O Hf O Hf O O P O P O O O P O O O O O P O O P O O P O P P O O O O", "tags": "1000101111101001001100001010101011101111000010000101110001101010001001101211121122121222121222211212211122211212112222212111111212112122221111221111111111111111111111111111", "positions_angstrom": [[10.395, 0.155, 9.704], [2.773, 7.508, 5.9], [5.548, 6.995, 6.704], [3.584, 1.217, 7.645], [2.707, 1.363, 10.008], [3.217, 6.475, 8.41], [10.261, 5.121, 10.446], [2.89, 2.888, 12.098], [4.622, 10.121, 9.779], [4.729, 9.706, 11.369], [8.3, 2.41, 9.241], [2.497, 7.604, 7.499], [2.64, 1.347, 11.628], [8.548, 8.969, 5.742], [0.393, 4.509, 6.478], [10.119, 9.166, 11.848], [6.854, 7.806, 7.216], [10.115, 5.268, 8.842], [4.063, 1.054, 9.178], [4.336, 8.147, 11.602], [9.142, 8.653, 8.312], [6.147, 5.694, 5.942], [2.276, 0.732, 5.512], [8.913, 0.657, 7.279], [1.211, 4.454, 10.795], [10.33, 0.14, 5.135], [1.172, 0.821, 12.026], [8.212, 4.478, 7.186], [10.355, 0.189, 11.338], [4.796, 1.503, 5.362], [8.982, 4.333, 11.076], [2.027, 4.667, 6.432], [2.946, 6.768, 9.93], [9.11, 1.135, 11.686], [5.21, 2.14, 9.585], [0.05, 9.358, 8.733], [5.254, 3.751, 9.364], [3.779, 0.292, 12.14], [6.27, 9.766, 11.998], [1.805, 7.755, 12.041], [6.69, 4.342, 6.643], [7.545, 0.778, 5.019], [4.416, 7.71, 5.748], [2.776, 3.269, 6.022], [7.951, 1.581, 10.671], [5.593, 3.934, 7.785], [2.401, 5.958, 5.464], [9.656, 5.201, 7.294], [9.346, 6.672, 6.683], [7.1, 2.605, 11.614], [8.824, 0.057, 5.747], [2.783, 4.273, 11.242], [0.439, 7.928, 11.213], [0.814, 8.292, 9.669], [1.202, 10.078, 5.84], [2.55, 5.073, 7.92], [4.798, 6.534, 8.064], [10.116, 6.553, 11.189], [3.823, 4.211, 9.976], [6.364, 1.635, 5.776], [6.42, 4.58, 10.132], [6.475, 1.238, 7.358], [7.399, 4.184, 11.352], [3.366, 1.736, 6.129], [7.773, 1.135, 8.341], [0.888, 9.844, 7.43], [3.148, 7.065, 11.496], [8.456, 7.984, 7.008], [6.737, 3.186, 5.531], [3.288, 5.566, 12.125], [7.42, 0.309, 9.733], [1.851, 8.677, 5.246], [4.042, 3.7, 20.704], [4.191, 2.555, 24.499], [7.885, 9.076, 19.34], [8.673, 0.772, 19.616], [7.847, 8.949, 17.399], [2.44, 1.407, 24.923], [8.994, 7.421, 17.109], [4.1, 9.886, 18.992], [2.438, 10.473, 23.395], [5.943, 10.471, 23.394], [3.855, 4.684, 18.857], [4.19, 3.808, 22.917], [3.933, 7.146, 18.858], [5.942, 9.098, 24.864], [9.441, 9.098, 24.875], [7.701, 9.06, 22.912], [2.231, 7.964, 20.696], [2.438, 6.66, 24.924], [5.982, 9.942, 21.266], [4.19, 1.084, 23.108], [9.438, 5.218, 23.4], [7.69, 6.336, 23.104], [5.941, 1.406, 24.922], [2.508, 10.336, 21.325], [7.277, 4.33, 19.408], [4.19, 7.806, 24.496], [1.862, 7.258, 18.886], [0.682, 9.06, 22.912], [7.693, 3.81, 22.915], [8.123, 6.248, 19.853], [6.156, 8.367, 16.689], [2.456, 2.466, 20.82], [0.689, 1.087, 23.106], [2.437, 5.219, 23.402], [4.189, 6.333, 23.109], [0.968, 3.616, 20.818], [5.966, 4.41, 20.878], [5.942, 3.848, 24.87], [9.021, 10.57, 17.547], [7.692, 1.087, 23.103], [2.48, 0.804, 17.651], [0.615, 3.753, 18.821], [0.689, 3.809, 22.92], [2.436, 9.099, 24.863], [5.94, 6.658, 24.922], [7.692, 2.554, 24.497], [5.94, 5.22, 23.399], [4.619, 7.789, 15.626], [4.191, 9.058, 22.912], [4.866, 2.06, 19.719], [5.588, 7.445, 20.967], [7.296, 8.326, 21.054], [1.586, 7.208, 16.895], [0.219, 0.793, 19.458], [8.411, 2.704, 19.9], [7.692, 7.806, 24.495], [9.609, 7.714, 21.091], [9.436, 3.846, 24.873], [0.532, 10.766, 17.493], [0.799, 9.597, 20.752], [0.687, 7.807, 24.496], [2.371, 4.98, 21.17], [9.437, 6.654, 24.924], [9.44, 10.468, 23.397], [9.44, 1.403, 24.924], [0.688, 6.334, 23.108], [4.196, 8.892, 20.807], [6.086, 5.775, 18.393], [6.777, 0.736, 18.72], [9.575, 5.999, 15.998], [2.44, 3.849, 24.875], [0.689, 2.553, 24.502], [3.787, 9.494, 16.55], [7.173, 7.574, 12.922], [3.776, 10.519, 17.65], [4.853, 1.164, 17.332], [6.948, 6.214, 13.697], [8.991, 4.382, 17.557], [6.325, 3.112, 18.004], [6.92, 5.116, 12.606], [1.372, 7.992, 15.575], [4.249, 6.051, 16.711], [8.158, 5.888, 14.575], [5.662, 6.275, 14.447], [2.673, 7.918, 14.791], [0.126, 6.311, 19.256], [-0.093, 3.684, 17.461], [9.346, 10.348, 21.297], [9.786, 5.125, 21.227], [6.673, 9.092, 13.384], [5.333, 8.9, 14.069], [0.89, 9.414, 15.917], [5.732, 1.804, 18.499], [0.249, 7.195, 14.858], [4.59, 5.876, 18.194], [9.571, 6.383, 20.352], [0.97, 9.037, 18.738], [7.755, 9.735, 14.128], [0.548, 4.607, 16.396], [-0.055, 2.238, 16.986]]}, "run_times": ["melt and quench of 2 cells with the learned potential PET-MAD, 64 runs (172 atoms): 2,562 to 6,478 s each on 4 vCPUs (AMD EPYC, Intel Xeon).", "r²SCAN relaxation, 127 runs (172 atoms): 106 to 929 s each on 16 vCPUs (AMD EPYC, Intel Xeon).", "HSE06 single point, 4 runs (172 atoms): 365 to 768 s each on 16 vCPUs (AMD EPYC, Intel Xeon)."]}